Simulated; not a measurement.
{"formula": "KBaVCl6", "space_group": "P-31c", "property": "relaxed structure and formation energy", "method": {"name": "r²SCAN+U+rVV10 (U = 1 eV on V)", "program": "dft", "known_error": "On oxides and halides with a U in our tests, it missed measured formation enthalpies by 0.03 eV per atom and volumes by 2% on average. Its competing phases and elements may have used any of our builds. Put on one zero, their energies agreed within 0.13 meV per atom in nine of ten, but about one magnetic run in fifty ended in another state."}, "notes": ["A learned potential took the relaxation's first steps, and DFT finished it. No distortion of lower symmetry was looked for, except any that an order of spins or orbitals brings, so the crystal may be unstable against one.", "The hull is built from a list of measured and predicted phases of these elements, in the same method. Most of those were relaxed by a learned potential and then loosely by DFT, which in a few left the potential's cell as it was.", "The energies of the metals with a U, and of O₂, F₂ and Cl₂, each have a shift that is fitted to measured formation enthalpies.", "The formation energy is relative to bcc K, bcc Ba, V's fitted energy and Cl₂'s fitted energy.", "Our list of phases has no other structure of this formula, so none was compared.", "In our tests on five chlorides and bromides, the gap in r²SCAN with a U was up to 1.5 eV too narrow.", "r²SCAN+U+rVV10 can choose the wrong magnetic order, or give one to a crystal that really has none."], "caution": "Some of these results are doubtful; see the notes after them.", "structure": {"cell": {"a": 7.354, "c": 11.377}, "sites": [["K", "2b", 0, 0, 0], ["Ba", "2c", "1/3", "2/3", 0.25], ["V", "2d", "2/3", "1/3", 0.25], ["Cl", "12i", 0.0675, 0.3984, 0.6288]], "relaxed_in": "r²SCAN+U+rVV10 (U = 1 eV on V)", "before_relaxation": {"source": "a calculated one from the Alexandria database", "space_group": "P-31c", "cell": {"a": 7.364, "c": 12.412}, "sites": [["K", "2b", 0, 0, 0], ["Ba", "2c", "1/3", "2/3", 0.25], ["V", "2d", "2/3", "1/3", 0.25], ["Cl", "12i", 0.0686, 0.4, 0.6368]]}}, "values": {"formation_energy_eV_per_atom": -2.095, "energy_above_hull_meV_per_atom": 71, "band_gap_eV": 1.62, "gap_is_direct": true, "least_direct_gap_eV": 1.62, "density_g_per_cm3": 2.74, "volume_Å3_per_atom": 29.6, "magnetic_order": "ferromagnetic", "kind_of_order_is_decided_in_this_method": false, "net_moment_μB_per_formula_unit": 2.0, "dimensions_of_bonding": 3, "is_polar": false, "nearest_neighbours_Å": {"V–Cl": 2.4, "Ba–Cl": 3.07, "K–Cl": 3.09}, "neighbours": {"K": "6 Cl at 3.09 Å [KCl₆ octahedron, angles 81 to 99°]", "Ba": "6 Cl at 3.07 Å", "V": "6 Cl at 2.40 Å [VCl₆ octahedron]", "Cl": "1 V at 2.40 Å, 1 Ba at 3.07 Å and 1 K at 3.09 Å"}, "lowest_mixture_of_other_formulas": [{"formula": "K3VCl6", "space_group": "P2_1/c", "share_of_atoms": 0.37, "formation_energy_eV_per_atom": -1.991, "structure_is_by_analogy": true}, {"formula": "BaCl2", "space_group": "Pnma", "share_of_atoms": 0.333, "formation_energy_eV_per_atom": -2.955, "structure_is_from": "the Materials Project"}, {"formula": "VCl3", "space_group": "P-1", "share_of_atoms": 0.296, "formation_energy_eV_per_atom": -1.498, "structure_is_from": "the Materials Project"}], "energy_above_that_mixture_meV_per_atom": 71}, "notes_on_the_results": {"notes": ["Through its 6 Cl, Ba shares edges with 3 V. Through its 6 Cl, V shares edges with 3 Ba. That count leaves out K.", "The magnetic order is undecided, since the lowest states are too close to rank with confidence. The spins lie 7.1 Å or more apart and hardly couple, so they would be paramagnetic at all but the lowest temperatures.", "The gap depends on the order: in r²SCAN+U+rVV10 and on the same k-points, another state, with opposed spins and no net moment, has a gap that is 0.05 eV wider.", "Occupations of the d shells' natural orbitals, out of 1 for each spin, with U = 1 eV on V: V, majority 0.99 × 2, 0.28 × 2, 0.13 and minority 0.23 × 2, 0.09, 0.07 × 2.", "The electrons with a U may settle in several states, and this is the lowest that a search found in this cell.", "The band gap is direct, at Γ. Both edges of the gap belong to the majority spin. The valence bands are as high at a point near k = (0.22, 0, 0), to within 0.01 eV. Here k is in the reciprocal axes of the conventional cell."]}, "run_times": {"relaxation_and_ground_state": ["The learned potential PET-OMat, first guess at the structure, which DFT may not use (18 atoms): 12 s on 4 vCPUs (AMD EPYC).", "r²SCAN+U+rVV10 single point, 7 runs (18 atoms, spin-polarised): from 20 s (12 k-points, light settings) to 47 s (18 k-points, light settings) on 4 vCPUs (Intel Xeon), summing to 4.2 min.", "r²SCAN+U+rVV10 single point, 13 runs (spin-polarised): from 9 s (18 atoms, 81 k-points) to 54 s (36 atoms, 48 k-points) on 16 vCPUs, summing to 4.6 min.", "r²SCAN+U+rVV10 search for the lowest filling of the orbitals, 2 runs (18 atoms, 2×2×2 k-mesh, spin-polarised, light settings): 45 s to 4.3 min each on 4 vCPUs (Intel Xeon).", "r²SCAN+U+rVV10 relaxation, 4 runs (spin-polarised): from 17 s (18 atoms, 18 k-points, 2 steps) to 64 s (36 atoms, 12 k-points, 6 steps) on 16 vCPUs (Intel Xeon), summing to 2.4 min.", "r²SCAN+U+rVV10 single point (18 atoms, 18 k-points, light settings): 72 s on 4 vCPUs (Intel Xeon).", "r²SCAN+U+rVV10 single point with band energies, 2 runs (18 atoms, 96 k-points, spin-polarised): 20 s (bands at 15 k-points) and 30 s (bands at 25 k-points) on 16 vCPUs (Intel Xeon).", "Together these used 2.8 vCPU-hours."]}}